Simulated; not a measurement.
{"formula": "Na2Mn2OSe2", "space_group": "I4/mmm", "property": "magnetic ordering temperature, exchange couplings and magnons", "method": {"name": "r²SCAN fit to collinear orders' energies, with a classical Monte Carlo", "program": "The DFT code and UppASD 6.0.2", "known_error": "On insulators in our tests, it came within a quarter of the measured ordering temperature for 8 of 17, and was mostly too high."}, "notes": ["The couplings are from the energies of collinear orders, with the relaxed crystal held. 15 runs were made, in cells of up to 28 atoms. The k-meshes have 16 to 64 points.", "The magnons are from linear spin-wave theory without anisotropy.", "The Curie–Weiss temperature is much rougher than an ordering temperature, and can have the wrong sign where couplings compete.", "A coupling's neighbours are the number of such pairs that an atom of its first site has, on average.", "With the same couplings, quantum spins S would have mean-field and Curie–Weiss temperatures (S + 1)/S times as large as these classical ones.", "For Cr, Mn, Fe and Ni, r²SCAN's couplings are about 1.2 to 2.2 times too strong (judging by Alaei et al., arXiv:2504.15764). Classical spins order too low, which partly hides that in the temperature.", "The remaining notes are on the crystal's structure and ground state.", "r²SCAN can choose the wrong magnetic order, or give one to a crystal that really has none."], "caution": "Some of these results are doubtful; see the notes after them.", "structure": {"cell": {"a": 4.169, "c": 14.813}, "sites": [["Na", "4e", 0, 0, 0.1718], ["Mn", "4c", 0, 0.5, 0], ["O", "2a", 0, 0, 0], ["Se", "4e", 0, 0, 0.3723]], "relaxed_in": "r²SCAN", "starting_structure": "a calculated one from the Alexandria database"}, "values": {"neel_temperature_K": 170, "mean_field_temperature_K": 392, "curie_weiss_temperature_K": -749, "model_keeps_the_order": true, "magnon_bandwidth_meV": 41, "fastest_magnon_speed_km_per_s": 10, "mean_spins_with_what_they_induce_μB": {"Mn": 5.0}, "chief_couplings": [{"pair": "Mn–Mn", "distance_Å": 2.95, "neighbours": 4, "spins": "opposed", "J_meV": -36.0}, {"pair": "Mn–Mn", "distance_Å": 4.17, "neighbours": 2, "spins": "parallel", "J_meV": -11.6}, {"pair": "Mn–Mn", "distance_Å": 4.17, "neighbours": 2, "spins": "parallel", "J_meV": -9.1}, {"pair": "Mn–Mn", "distance_Å": 5.9, "neighbours": 4, "spins": "parallel", "J_meV": -1.2}, {"pair": "Mn–Mn", "distance_Å": 7.41, "neighbours": 2, "spins": "opposed", "J_meV": -1.8}]}, "ground_state": {"method": "r²SCAN", "program": "dft", "energy_above_hull_meV_per_atom": 9, "magnetic_order": "antiferromagnetic"}, "notes_on_the_results": {"notes": ["They are fitted to E = −Σ J e·e over pairs of unit vectors, so a positive J favours parallel spins. There are 6 couplings, out to 7.4 Å, which take in those of longer bonds. Of the couplings, 1 is too small to tell from none, and taken as none. The fit misses the energies by 1.6 meV per spin, where those energies span 150 meV per spin. So large a misfit could hide weak couplings that matter, so the results are rough.", "All of one atom's couplings add up to: Mn +101 meV. In such a sum each counts as positive where it favours this order. In the model, parallel spins lie 148 meV per spin above this order, with the structure held.", "In the model this order is stable against every small turn, so no spiral, canting or other order lies lower.", "Couplings that oppose this order cancel 31% of those that favour it. The Monte Carlo's figure is sensitive to errors in that share.", "The remaining notes are on the crystal's structure and ground state.", "Without a U, the gap in r²SCAN of a compound with moments on an open d shell can be several times too narrow."]}, "run_times": {"this_property": ["r²SCAN single point, 12 runs (spin-polarised): from 10 s (7 atoms, 64 k-points) to 1.8 min (28 atoms, 16 k-points) on 4 vCPUs (Intel Xeon), summing to 5.9 min.", "r²SCAN single point, 3 runs (28 atoms, 18 k-points, spin-polarised): 9 to 16 s each on 16 vCPUs (Intel Xeon), summing to 36 s.", "UppASD, classical Heisenberg Monte Carlo temperature scan with the model's ground state and spin waves (2 spins and 14 couplings per cell, supercells of some thousands of spins): 16 s on 16 vCPUs (Intel Xeon).", "Together these used 38 vCPU-minutes."]}}